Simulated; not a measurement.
{"series": "The resistivity of foreign atoms on the Al site 2e (number 2) of AuAl", "what_changes": "the foreign element", "about": "These values are gathered from the members' own records, and the series may have further members that aren't given here. A pair of members is compared in the methods that have both. The methods disagree on it if two put it in opposite orders, each by more than any stated margin, and it's otherwise too close to tell if one is within that margin. Signs are counted likewise. A percentage is null where the mean size is within the margin. Agreement between methods doesn't show that they're right.", "quantities": [{"quantity": "the added resistivity in the dilute limit, in µΩ·cm per at.%, as a mean over directions", "methods_and_checks": ["The cold residual resistivity of a lone relaxed defect, by plane-wave PAW DFT, with no spin–orbit coupling. This method passed its lab check on elemental metals. The main method differed from the measured residual resistivities of 67 solutes and vacancies, in 12 elemental metals, by 30% on average, where our limit for passing is 35%. The 6 vacancies were off by a factor of 1.6 on average (5 too high), and the 12 solutes in cobalt by a factor of 1.6 on average (11 too low). The worst was a magnetic solute, too low by a factor of 4.9 in r²SCAN, but within a quarter in three other functionals. The main method differed from 6 less certain values, among them Ru's only two, by a factor of 2.3 on average. We found no measurement for Rh, Ir or a compound."], "members": [{"member": "C beside a vacancy on the Al site 2e (number 2)", "note": "Even the large cell's outer half moves by 0.04 Å (rms), where under 0.01 is usual, so the defect's resistivity and energy may depend on the cell. In r²SCAN it's only metastable, since the same atoms are 0.82 eV lower as a pair: C at a vacancy of Au, near Au on the Al site 2e (number 2).", "r²SCAN": 41.9, "PBEsol": 38.9, "RPBE": 38.6, "LAK": 42.5}, {"member": "N in a hole 3.7 Å from a vacancy on the Al site 2e (number 2)", "note": "In r²SCAN it's only metastable, since the same atoms are 0.30 eV lower as a pair: N at a vacancy of Au, near Au on the Al site 2e (number 2).", "r²SCAN": 34.5, "PBEsol": 32.3, "RPBE": 32.5, "LAK": 35.2}, {"member": "O beside a vacancy on the Al site 2e (number 2)", "note": "In r²SCAN it's only metastable, since the same atoms are 1.17 eV lower as a pair: O at a vacancy of Au, near Au on the Al site 2e (number 2).", "r²SCAN": 29.3, "PBEsol": 27.4, "RPBE": 27.4, "LAK": 29.9}, {"member": "Cl", "note": "Even the large cell's outer half moves by 0.03 Å (rms), where under 0.01 is usual, so the defect's resistivity and energy may depend on the cell. In r²SCAN it's only metastable, since the same atoms are 0.34 eV lower as a pair: Cl near the Al site 2e (number 2), with its atom gone and one or more others displaced.", "r²SCAN": 36.3, "PBEsol": 34.1, "RPBE": 33.1, "LAK": 36.2}], "agreement": {"margin": 0.1, "all methods": {"on_each_member's_sign": {"agree": 4, "disagree": 0}, "on_each_pair's_order": {"agree": 6, "disagree": 0}}, "PBEsol against r²SCAN": {"on_each_member's_sign": {"agree": 4, "disagree": 0}, "on_each_pair's_order": {"agree": 6, "disagree": 0}, "mean_difference": -2.33, "mean_absolute_difference_as_percent_of_the_mean_size": 6.5, "mean_absolute_difference_in_changes_between_members_as_percent_of_their_mean_size": 8.3}, "RPBE against r²SCAN": {"on_each_member's_sign": {"agree": 4, "disagree": 0}, "on_each_pair's_order": {"agree": 6, "disagree": 0}, "mean_difference": -2.6, "mean_absolute_difference_as_percent_of_the_mean_size": 7.3, "mean_absolute_difference_in_changes_between_members_as_percent_of_their_mean_size": 13.6}, "LAK against r²SCAN": {"on_each_member's_sign": {"agree": 4, "disagree": 0}, "on_each_pair's_order": {"agree": 6, "disagree": 0}, "mean_difference": 0.45, "mean_absolute_difference_as_percent_of_the_mean_size": 1.4, "mean_absolute_difference_in_changes_between_members_as_percent_of_their_mean_size": 6.1}}}]}